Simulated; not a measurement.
{"series": "Wet etching by Br₂, as an oxidant, with 3 further water molecules: In(OH)₂(H₂O) bound to an element of group V", "what_changes": "the group that leaves", "about": "These values are gathered from the members' own records, and the series may have further members that aren't given here. A pair of members is compared in the methods that have both. The methods disagree on it if two put it in opposite orders, each by more than any stated margin, and it's otherwise too close to tell if one is within that margin. Signs are counted likewise. A percentage is null where the mean size is within the margin. Agreement between methods doesn't show that they're right.", "quantities": [{"quantity": "the free-energy barrier at 25 °C, in kJ/mol, as the largest rise from the separate reactants, their complex or an intermediate", "methods_and_checks": ["Each cluster is a free molecule, whose name gives the bond that breaks after a dash, or as atoms 1 and 2 of its SMILES, and one step's rate isn't a film's etch rate. The functionals' values are def2-TZVPD single points by PySCF 2.15.1, in SMD water unless another continuum is named, on B3LYP-D4's structures, which a learned potential proposed, and with B3LYP-D4's vibrations. Any CCSD(T) is Psi4 1.11's DLPNO, with MP2's correction to the basis limit and ωB97M-V's solvation. The separate reactants are the cluster alone, and the etchant with its waters, each at 1 mol/L but for water, which is pure. Every method's barrier is along the path whose top is the lowest found by ωB97M-V, though it may start from a minimum beside that path, and every method's highest free energy is on that same path, which needn't be the lowest by the other methods. These calculations missed their check against measurements. ωB97M-V's barriers are 13 kJ/mol (17%) off on average for molecules in water, and order 49 of 53 clearly different pairs rightly, but its differences are about as far off as the measured ones are large. Against films' etch rates it's 27 kJ/mol (30%) off for Si, Ge and their compounds, and 44 (54%) too low for metals' oxides. It orders only 24 of 35 clear pairs of films rightly, and wrongly makes nitride faster than silica in dilute HF, and Ge slower than Si in H₂O₂.", "A metal starts with at most four neighbours here, fewer than it has in many solids, and so may react far more easily than its film. Its levels include its uptake of water, which is taken to be fast, so they aren't like for like with a nonmetal's. It can take up only the case's own few waters, which it shares with any second metal, so it may still have too few.", "The products' complex is the lowest oxidised form that was found, which may lie further steps beyond the last saddle."], "members": [{"member": "In(OH)₂(H₂O)–NH₂", "note": "Oxidation in several steps. The cluster's form has NH₃(In) and OH(In) in place of the named form's NH₂(In) and OH₂(In), since none was found that is clearly lower by ωB97M-V. Its record lists a doubt.", "ωB97M-V": 65.7, "PBE0-D3(BJ)": 67.0, "r²SCAN-D4": 63.7, "LC-ωPBE-D3(BJ)": 69.8, "ωB97M-V in C-PCM": 51.5}, {"member": "In(OH)₂(H₂O)–PH₂", "note": "Oxidation in several steps. Its record lists a doubt.", "ωB97M-V": 10.2, "PBE0-D3(BJ)": 13.9, "r²SCAN-D4": 16.2, "LC-ωPBE-D3(BJ)": 10.6, "ωB97M-V in C-PCM": 13.4}, {"member": "In(OH)₂(H₂O)–AsH₂", "note": "Oxidation in several steps. Its record lists a doubt.", "ωB97M-V": 4.7, "PBE0-D3(BJ)": 4.2, "r²SCAN-D4": 1.9, "LC-ωPBE-D3(BJ)": 2.3, "ωB97M-V in C-PCM": 1.2}, {"member": "In(OH)₂(H₂O)–SbH₂", "note": "Oxidation in several steps.", "ωB97M-V": 28.5, "LC-ωPBE-D3(BJ)": 30.2, "ωB97M-V in C-PCM": 47.8}]}, {"quantity": "the path's highest free energy above the separate reactants at 25 °C, in kJ/mol", "methods_and_checks": ["Each cluster is a free molecule, whose name gives the bond that breaks after a dash, or as atoms 1 and 2 of its SMILES, and one step's rate isn't a film's etch rate. The functionals' values are def2-TZVPD single points by PySCF 2.15.1, in SMD water unless another continuum is named, on B3LYP-D4's structures, which a learned potential proposed, and with B3LYP-D4's vibrations. Any CCSD(T) is Psi4 1.11's DLPNO, with MP2's correction to the basis limit and ωB97M-V's solvation. The separate reactants are the cluster alone, and the etchant with its waters, each at 1 mol/L but for water, which is pure. Every method's barrier is along the path whose top is the lowest found by ωB97M-V, though it may start from a minimum beside that path, and every method's highest free energy is on that same path, which needn't be the lowest by the other methods. These calculations missed their check against measurements. ωB97M-V's barriers are 13 kJ/mol (17%) off on average for molecules in water, and order 49 of 53 clearly different pairs rightly, but its differences are about as far off as the measured ones are large. Against films' etch rates it's 27 kJ/mol (30%) off for Si, Ge and their compounds, and 44 (54%) too low for metals' oxides. It orders only 24 of 35 clear pairs of films rightly, and wrongly makes nitride faster than silica in dilute HF, and Ge slower than Si in H₂O₂.", "A metal starts with at most four neighbours here, fewer than it has in many solids, and so may react far more easily than its film. Its levels include its uptake of water, which is taken to be fast, so they aren't like for like with a nonmetal's. It can take up only the case's own few waters, which it shares with any second metal, so it may still have too few.", "The products' complex is the lowest oxidised form that was found, which may lie further steps beyond the last saddle."], "members": [{"member": "In(OH)₂(H₂O)–NH₂", "ωB97M-V": 65.7, "PBE0-D3(BJ)": 67.0, "r²SCAN-D4": 63.7, "LC-ωPBE-D3(BJ)": 69.8, "ωB97M-V in C-PCM": 51.5}, {"member": "In(OH)₂(H₂O)–PH₂", "ωB97M-V": 10.2, "PBE0-D3(BJ)": 10.7, "r²SCAN-D4": 9.0, "LC-ωPBE-D3(BJ)": 7.3, "ωB97M-V in C-PCM": -4.2}, {"member": "In(OH)₂(H₂O)–AsH₂", "ωB97M-V": 4.7, "PBE0-D3(BJ)": 4.2, "r²SCAN-D4": 1.9, "LC-ωPBE-D3(BJ)": 2.3, "ωB97M-V in C-PCM": -11.2}, {"member": "In(OH)₂(H₂O)–SbH₂", "ωB97M-V": 13.9, "LC-ωPBE-D3(BJ)": 8.7, "ωB97M-V in C-PCM": 2.7}]}, {"quantity": "the free energy of the whole reaction with the neutral reagent, between separate molecules with no explicit water at 25 °C, in kJ/mol", "methods_and_checks": ["Each cluster is a free molecule, whose name gives the bond that breaks after a dash, or as atoms 1 and 2 of its SMILES, and one step's rate isn't a film's etch rate. The functionals' values are def2-TZVPD single points by PySCF 2.15.1, in SMD water unless another continuum is named, on B3LYP-D4's structures, which a learned potential proposed, and with B3LYP-D4's vibrations. Any CCSD(T) is Psi4 1.11's DLPNO, with MP2's correction to the basis limit and ωB97M-V's solvation. The separate reactants are the cluster alone, and the etchant with its waters, each at 1 mol/L but for water, which is pure.", "Against eight measured equilibria, ωB97M-V's net reactions are 28 kJ/mol (109%) too favourable for the four in which HF replaces a borate's OH, and 6 (47%) off on average for the rest."], "members": [{"member": "In(OH)₂(H₂O)–NH₂", "note": "The form of [NH2][In]([OH])([OH])<-[OH2] that is used has NH₃(In) and OH(In) in place of the named form's NH₂(In) and OH₂(In), since none was found that is clearly lower by ωB97M-V.", "ωB97M-V": -22.7, "PBE0-D3(BJ)": -23.7, "r²SCAN-D4": -24.8, "LC-ωPBE-D3(BJ)": -17.7, "CCSD(T)": -18.3, "ωB97M-V in C-PCM": -21.8}, {"member": "In(OH)₂(H₂O)–PH₂", "ωB97M-V": -196.0, "PBE0-D3(BJ)": -189.8, "r²SCAN-D4": -193.4, "LC-ωPBE-D3(BJ)": -198.9, "CCSD(T)": -193.0, "ωB97M-V in C-PCM": -193.5}, {"member": "In(OH)₂(H₂O)–AsH₂", "ωB97M-V": -207.6, "PBE0-D3(BJ)": -201.5, "r²SCAN-D4": -205.0, "LC-ωPBE-D3(BJ)": -211.1, "CCSD(T)": -204.7, "ωB97M-V in C-PCM": -198.2}, {"member": "In(OH)₂(H₂O)–SbH₂", "ωB97M-V": -236.1, "PBE0-D3(BJ)": -229.4, "r²SCAN-D4": -235.4, "LC-ωPBE-D3(BJ)": -242.6, "CCSD(T)": -235.2, "ωB97M-V in C-PCM": -225.9}], "agreement": {"margin": 4.0, "all methods": {"on_each_member's_sign": {"agree": 4, "disagree": 0}, "on_each_pair's_order": {"agree": 6, "disagree": 0}}, "PBE0-D3(BJ) against ωB97M-V": {"on_each_member's_sign": {"agree": 4, "disagree": 0}, "on_each_pair's_order": {"agree": 6, "disagree": 0}, "mean_difference": 4.5, "mean_absolute_difference_as_percent_of_the_mean_size": 3.0, "mean_absolute_difference_in_changes_between_members_as_percent_of_their_mean_size": 3.6}, "r²SCAN-D4 against ωB97M-V": {"on_each_member's_sign": {"agree": 4, "disagree": 0}, "on_each_pair's_order": {"agree": 6, "disagree": 0}, "mean_difference": 0.95, "mean_absolute_difference_as_percent_of_the_mean_size": 1.2, "mean_absolute_difference_in_changes_between_members_as_percent_of_their_mean_size": 2.5}, "LC-ωPBE-D3(BJ) against ωB97M-V": {"on_each_member's_sign": {"agree": 4, "disagree": 0}, "on_each_pair's_order": {"agree": 6, "disagree": 0}, "mean_difference": -1.98, "mean_absolute_difference_as_percent_of_the_mean_size": 2.7, "mean_absolute_difference_in_changes_between_members_as_percent_of_their_mean_size": 5.4}, "CCSD(T) against ωB97M-V": {"on_each_member's_sign": {"agree": 4, "disagree": 0}, "on_each_pair's_order": {"agree": 6, "disagree": 0}, "mean_difference": 2.8, "mean_absolute_difference_as_percent_of_the_mean_size": 1.7, "mean_absolute_difference_in_changes_between_members_as_percent_of_their_mean_size": 1.6}, "ωB97M-V in C-PCM against ωB97M-V": {"on_each_member's_sign": {"agree": 4, "disagree": 0}, "on_each_pair's_order": {"agree": 6, "disagree": 0}, "mean_difference": 5.75, "mean_absolute_difference_as_percent_of_the_mean_size": 3.5, "mean_absolute_difference_in_changes_between_members_as_percent_of_their_mean_size": 5.3}}}]}